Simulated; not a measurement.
{"formula": "Co4Ni8Rh", "space_group": "C2/m", "property": "relaxed structure and formation energy", "method": {"name": "r²SCAN", "program": "dft", "known_error": "On magnetic metals in our tests, it missed measured formation enthalpies by 0.08 eV per atom and volumes by 2% on average. Its competing phases and elements may have used any of our builds. Put on one zero, their energies agreed within 0.13 meV per atom in nine of ten, but about one magnetic run in fifty ended in another state."}, "notes": ["A learned potential took the relaxation's first steps, and DFT finished it. No distortion of lower symmetry was looked for, except any that an order of spins or orbitals brings, so the crystal may be unstable against one.", "The hull is built from a list of measured and predicted phases of these elements, in the same method. Most of those were relaxed by a learned potential and then loosely by DFT, which in a few left the potential's cell as it was.", "In our tests the cohesive energies of 22 transition metals missed by 0.4 eV per atom on average, and a compound carries its elements' errors in proportion.", "The states at the Fermi level are averaged over about 0.1 eV.", "A label such as Co1 counts that element's sites, in the structure's order.", "The formation energy is relative to ferromagnetic fcc Co (lower in r²SCAN than its usual form), ferromagnetic fcc Ni and fcc Rh.", "Our list of phases has no other structure of this formula, so none was compared.", "r²SCAN puts the magnetic metals Cr, Fe and Co too low in energy beside many of their compounds, so one that has been made can seem unstable, most of all where that element is among its competing phases. In our tests, the formation energies of CoSb, Co₂P, Zr₂Co, HfCo₂, FeGe, FeSi and Cr₃Si lay about 0.1 to 0.2 eV per atom above measured ones, but those of Pt's alloys with Cr or Fe (CrPt₃, FePt, FePt₃ and Fe₃Pt) lay about as far below.", "The calculation leaves out spin–orbit coupling, which is strong on Rh, and can change or remove the moments, and with them the order and any gap.", "r²SCAN can give a metal moments that are too large, or that the real one lacks, and can choose the wrong order."], "values": {"formation_energy_eV_per_atom": 0.008, "energy_above_hull_meV_per_atom": 24, "cohesive_energy_eV_per_atom": 4.73, "band_gap_eV": 0.0, "states_at_fermi_level_per_eV_per_atom": 0.86, "unenhanced_sommerfeld_coefficient_mJ_per_K2_per_mol_of_atoms": 2.02, "density_g_per_cm3": 9.46, "volume_Å3_per_atom": 10.91, "magnetic_order": "ferromagnetic", "kind_of_order_is_decided_in_this_method": true, "net_moment_μB_per_formula_unit": 14.44, "dimensions_of_bonding": 3, "is_polar": false, "nearest_neighbours_Å": {"Co–Co": 2.44, "Co–Ni": 2.44, "Ni–Ni": 2.46, "Ni–Rh": 2.5}, "neighbours": {"Co1": "3 Co (2 at 2.44 and 1 at 2.54 Å) and 9 Ni at 2.44 to 2.49 Å [cuboctahedron]", "Co2": "10 Ni at 2.46 to 2.63 Å and 2 Rh at 2.52 Å [cuboctahedron]", "Ni1": "7 Ni at 2.46 to 2.52 Å, 4 Co (1 at 2.47, 1 at 2.48 and 2 at 2.49 Å) and 1 Rh at 2.56 Å [cuboctahedron]", "Ni2": "5 Co (1 at 2.44, 2 at 2.46 and 2 at 2.47 Å) and 7 Ni at 2.46 to 2.52 Å [cuboctahedron]", "Ni3": "4 Co (2 at 2.47, 1 at 2.53 and 1 at 2.63 Å), 5 Ni (2 at 2.48, 1 at 2.50 and 2 at 2.53 Å) and 3 Rh (1 at 2.50 and 2 at 2.51 Å) [cuboctahedron]", "Ni4": "6 Co (1 at 2.46, 2 at 2.47 and 3 at 2.49 Å) and 6 Ni (5 at 2.47 and 1 at 2.50 Å) [cuboctahedron]", "Rh": "8 Ni (2 at 2.50, 4 at 2.51 and 2 at 2.56 Å) and 4 Co at 2.52 Å [cuboctahedron]"}, "shortest_distances_of_other_pairs_Å": {"Rh–Rh": 3.47}, "lowest_mixture_of_other_formulas": [{"formula": "CoNi8", "space_group": "I4/mmm", "share_of_atoms": 0.511, "formation_energy_eV_per_atom": -0.007, "structure_is_from": "Alexandria"}, {"formula": "CoNi", "space_group": "Pmma", "share_of_atoms": 0.322, "formation_energy_eV_per_atom": -0.024, "structure_is_from": "our own calculations"}, {"formula": "Co7Rh6", "space_group": "R-3m", "share_of_atoms": 0.167, "formation_energy_eV_per_atom": -0.029, "structure_is_from": "our own calculations"}], "energy_above_that_mixture_meV_per_atom": 24}, "structure": {"cell": {"a": 7.916, "b": 3.471, "c": 10.355, "beta": 94.21}, "sites": [["Co", "4i", 0.1565, 0, 0.5368], ["Co", "4i", 0.3845, 0, 0.8399], ["Ni", "4i", 0.0806, 0, 0.7649], ["Ni", "4i", 0.2294, 0, 0.3115], ["Ni", "4i", 0.3047, 0, 0.0817], ["Ni", "4i", 0.4624, 0, 0.6139], ["Rh", "2a", 0, 0, 0]], "relaxed_in": "r²SCAN", "before_relaxation": {"source": "a calculated one from the Alexandria database", "space_group": "C2/m", "cell": {"a": 7.964, "b": 3.541, "c": 10.378, "beta": 94.41}, "sites": [["Co", "4i", 0.1544, 0, 0.536], ["Co", "4i", 0.3832, 0, 0.8395], ["Ni", "4i", 0.079, 0, 0.7648], ["Ni", "4i", 0.231, 0, 0.3118], ["Ni", "4i", 0.3065, 0, 0.0811], ["Ni", "4i", 0.4604, 0, 0.614], ["Rh", "2a", 0, 0, 0]]}}, "run_times": {"relaxation_and_ground_state": ["The learned potential PET-OMat, first guess at the structure, which DFT may not use (13 atoms): 15 s on 4 vCPUs (AMD EPYC).", "r²SCAN single point (13 atoms, 80 k-points, spin-polarised): 30 s on 4 vCPUs (AMD EPYC).", "r²SCAN single point, 59 runs: from 8 s (13 atoms, 400 k-points, light settings) to 97 s (26 atoms, 192 k-points, spin-polarised, light settings) on 16 vCPUs, summing to 35 min.", "r²SCAN relaxation, 3 runs (spin-polarised): from 37 s (13 atoms, 288 k-points, 6 steps) to 2.1 min (26 atoms, 150 k-points, 10 steps) on 16 vCPUs (AMD EPYC), summing to 4.6 min.", "r²SCAN single point with band energies, 2 runs (13 atoms, 768 k-points, bands at 216 k-points, spin-polarised): 66 to 74 s each on 16 vCPUs (AMD EPYC).", "Together these used 11 vCPU-hours."]}}